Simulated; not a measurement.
{"formula": "BaThBr6", "space_group": "Pmma", "property": "orbital make-up of the electronic states", "method": {"name": "r²SCAN+rVV10, with Löwdin's projections of the states", "program": "our DFT code", "known_error": "In our tests on 61 crystals, our DFT code and VASP agreed within 0.05 eV on a centre and 1 point on a share nine times in ten, but another choice of orbitals often changes a share by 10 to 60% of itself, and typically moves a centre by 0.1 eV, or by 0.3 for an early metal's d and 0.7 for a metal's p."}, "notes": ["Our DFT code projects the states on free atoms' orbitals, made orthogonal by Löwdin's method, and our own script averages over energy, so counts and shares are approximate.", "A shell's centre is the mean energy of the middle 80% of its filled states, over all its element's atoms, and its marks are the means around their 10% and 90% points. Its count includes its share of the bonds, so a formally empty shell has one too.", "Energies are from the valence-band top, and states are counted down to −12 eV, or −17 for Ba 5p, Th 6d and Br 4p. A shell may have gaps between its marks, so its centre is a mean and needn't be a level. Weight in a distant band can pull a mark far out, and the centre too.", "The shares of the highest filled and the lowest empty state are means over any states that are degenerate with them. Those within 0.3 eV can differ, since a flatter band nearby can outweigh that state.", "In reality the 5f states of Th are much changed by spin–orbit coupling and by correlation, which are left out, so their figures are only a rough guide.", "The rest of the states lies in shells that aren't named, such as most elements' outer s, or in no orbital, as between the atoms. Most metals' empty p shells aren't projected on, so their neighbours' counts and shares take in part of that weight.", "The empty d shell of Ba is projected on for the shares, and not for the counts.", "The d shells of Ba and Th are wide enough to take in part of the neighbours' states, so their weight in the filled states can be too high.", "The f shell of Th is empty in the free atom, so its count is mixed in from other states, and its weight in the filled states depends much on the projection.", "r²SCAN puts the empty f levels of Th too low, so their share of the lowest empty states can be too high.", "These states are calculated without spin–orbit coupling, which would split Ba 5p, Br 4p, Th 5f and Th 6d.", "The remaining notes are on the crystal's structure and ground state.", "The gap of a halide in r²SCAN+rVV10 is typically 25 to 35% too narrow, by our tests.", "With spin–orbit coupling a gap in r²SCAN+rVV10 is usually too narrow, so it needn't be nearer the real one than the gap without."], "values": {"filled_shells": {"Ba 5p": {"electrons_per_atom": 6.0, "centre_eV": -11.45, "lower_mark_eV": -11.9, "upper_mark_eV": -11.3}, "Th 6d": {"electrons_per_atom": 2.1, "centre_eV": null, "lower_mark_eV": null, "upper_mark_eV": -1.6}, "Th 5f": {"electrons_per_atom": 0.6, "centre_eV": -1.67, "lower_mark_eV": -2.8, "upper_mark_eV": -0.6}, "Br 4p": {"electrons_per_atom": 5.4, "centre_eV": -1.74, "lower_mark_eV": -3.3, "upper_mark_eV": -0.4}}, "shares_within_0.3_eV_of_the_valence_band_top_percent": {"Br 4p": 96, "Ba 5d": 1, "Th 5f": 1, "the rest": 1}, "shares_within_0.3_eV_of_the_conduction_band_bottom_percent": {"Th 5f": 91, "Th 6d": 5, "Br 4p": 2, "Ba 5d": 1, "the rest": 2}, "shares_of_the_highest_filled_state_percent": {"Br 4p": 98, "Ba 5d": 1, "the rest": 1}, "shares_of_the_lowest_empty_state_percent": {"Th 5f": 95, "Br 4p": 1, "Ba 5d": 1, "the rest": 3}}, "structure": {"cell": {"a": 9.434, "b": 4.545, "c": 11.584}, "sites": [["Ba", "2e", 0.25, 0, 0.2472], ["Th", "2f", 0.25, 0.5, 0.7682], ["Br", "2e", 0.25, 0, 0.5899], ["Br", "2f", 0.25, 0.5, 0.0405], ["Br", "4i", 0.0717, 0, 0.8622], ["Br", "4j", 0.0366, 0.5, 0.3497]], "relaxed_in": "r²SCAN+rVV10", "starting_structure": "a calculated one from the Materials Project"}, "ground_state": {"method": "r²SCAN+rVV10", "program": "our DFT code", "energy_above_hull_meV_per_atom": 45, "magnetic_order": "none"}, "notes_on_the_results": {"notes": ["Part of Th 6d lies far down, among the s bands, which pull its lower mark down to −13.9 eV, and can pull its centre too, which comes out at −3.91 eV, so neither is given as a value.", "The highest energy at which Ba 5p holds most of the states is −11.29 eV, and the next band begins 7.30 eV above that."]}, "run_times": {"this_property": ["Our DFT code, r²SCAN+rVV10 single point with density of states, 2 runs (16 atoms, 54 k-points, 360-point k-mesh for the density of states): 36 to 38 s each on 16 vCPUs (AMD EPYC).", "Of these, the runs added for the analysis of the shells (methods run: r²SCAN+rVV10) used 10 vCPU-minutes.", "Of these, the runs added for the analysis of the band edges (methods run: r²SCAN+rVV10) used 9.6 vCPU-minutes.", "A calculation may also rest on runs that weren't added for it."]}}